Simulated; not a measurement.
{"formula": "LaNi2PN", "space_group": "Cmcm", "property": "electric field gradients and quadrupole couplings", "method": {"name": "r²SCAN", "program": "our DFT code", "known_error": "In our tests on 74 crystals, 83 quadrupole couplings of various elements lay typically 10% from the measured ones, and within 25% four times in five, though small ones can be far off."}, "notes": ["The gradients are for atoms at rest. Vzz is the tensor's principal value of largest size. A coupling is the size of eQVzz/h, for the isotope's tabulated quadrupole moment Q (Stone, IAEA, INDC(NDS)-0833, 2021).", "The gradient at Ni is less sure than the known error says. In our repeats of gradients over 0.3 × 10²¹ V/m² that passed our other checks, our DFT code's and VASP's sizes differed by over a quarter at 17 of 48 sites of Ni and 12 of 44 of Ir, against 4% of all others."], "caution": "Some of these results are doubtful; see the notes after them.", "values": {"sites": {"La": {"Vzz_1e21_V_per_m2": 17.2, "asymmetry": 0.69, "isotope": "139La", "quadrupole_coupling_size_MHz": 85.7, "highest_NQR_line_MHz": 17.4}, "Ni": {"Vzz_1e21_V_per_m2": -4.13, "asymmetry": 0.66, "isotope": "61Ni", "quadrupole_coupling_size_MHz": 16.2, "highest_NQR_line_MHz": 8.66}, "P": {"Vzz_1e21_V_per_m2": 0.77, "asymmetry": 0.72}, "N": {"Vzz_1e21_V_per_m2": 5.75, "asymmetry": 0.29, "Vzz_axis": "towards a neighbouring Ni", "isotope": "14N", "quadrupole_coupling_size_MHz": 2.84, "highest_NQR_line_MHz": 2.34}}}, "structure": {"cell": {"a": 3.637, "b": 11.182, "c": 6.744}, "sites": [["La", "4c", 0, 0.4589, 0.25], ["Ni", "8f", 0, 0.1762, 0.0563], ["P", "4c", 0, 0.7306, 0.25], ["N", "4a", 0, 0, 0]], "relaxed_in": "r²SCAN", "starting_structure": "a calculated one from the Alexandria database"}, "ground_state": {"method": "r²SCAN", "program": "our DFT code", "energy_above_hull_meV_per_atom": 101, "magnetic_order": "none"}, "notes_on_the_results": {"notes": ["By Löwdin's projections, N's p orbital along the axis of Vzz holds 1.31 electrons, and the two across it 1.44 each on average. These counts move charge from anions to cations, so they compare only between sites with like neighbours, and to about 0.03 electron. In our tests an imbalance of under 0.2 electron followed the gradient poorly.", "At La, Ni and P, a coarser mesh of k-points may change the gradient by up to a quarter, or by 0.04 × 10²¹ V/m² where it is small."]}, "run_times": {"this_property": ["Our DFT code, r²SCAN single point with electric field gradients, 2 runs (10 atoms): 18 s (1,344 k-points) and 26 s (3,024 k-points) on 16 vCPUs (AMD EPYC).", "Our DFT code, r²SCAN single point (10 atoms, 750 k-points): 58 s on 4 vCPUs (Intel Xeon).", "Together these used 16 vCPU-minutes."]}}